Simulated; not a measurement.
{"formula": "GaTaO4", "space_group": "Pnc2", "property": "band gap under pressure", "method": {"name": "r²SCAN, from cells of slightly less and more volume with the shape and atoms relaxed, at 0 K", "program": "dft", "known_error": "In our tests of r²SCAN on nine mostly stiff crystals without moments, the gap's dE/d ln V was on average 1.0 eV from the measured one and its dE/dP 7 meV per GPa, though a soft crystal's error per GPa can be many times that."}, "notes": ["The slopes leave out spin–orbit coupling, which can change them.", "The remaining notes are on the crystal's structure and ground state.", "In a wide-gap oxide of Ti, V, Nb, Ta, Mo or W, the gap in r²SCAN is typically 0 to 15% below the measured edge of absorption, by our tests."], "caution": "The crystal's structure or ground state is in some doubt; see the notes after the results.", "structure": {"cell": {"a": 4.935, "b": 4.637, "c": 5.575}, "sites": [["Ga", "2a", 0, 0, 0], ["Ta", "2b", 0.5, 0, 0.3548], ["O", "4c", 0.1776, 0.2294, 0.2796], ["O", "4c", 0.3289, 0.7246, 0.5561]], "relaxed_in": "r²SCAN", "starting_structure": "a calculated one from the Materials Project"}, "values": {"gap_slope_with_pressure_meV_per_GPa": 22.7, "gap_slope_with_log_volume_eV": -4.85, "least_direct_gap_slope_with_log_volume_eV": -4.21, "hydrostatic_bulk_modulus_GPa": 214}, "ground_state": {"method": "r²SCAN", "program": "dft", "energy_above_hull_meV_per_atom": 27, "band_gap_eV": 3.98, "band_gap_with_spin_orbit_eV": 3.94, "magnetic_order": "none"}, "notes_on_the_results": {"notes": ["With 2% less and more volume (steps of 0.02 in ln V), and the shape and atoms relaxed, the pressure changes by +4.41 and −4.14 GPa, which is a bulk modulus of 214 GPa. Each 1% of volume changes a by 0.34%, b by 0.23% and c by 0.43%.", "The r²SCAN gap changes by +103 meV when squeezed and by −90 meV when stretched, so dE/d ln V is −4.85 eV and dE/dP is 22.7 meV per GPa.", "The least direct gap changes by +83 meV when squeezed and by −85 meV when stretched, so its dE/d ln V is −4.21 eV and its dE/dP is 19.7 meV per GPa.", "The remaining notes are on the crystal's structure and ground state.", "The crystal lies 27 meV per atom above another structure of this formula, one built by analogy with a form of InTaO₄, in space group P2/c."]}, "run_times": {"this_property": ["r²SCAN relaxation in a fixed cell, 6 runs (12 atoms, 300 k-points): from 7 s (1 step) to 12 s (4 steps) on 16 vCPUs (AMD EPYC), summing to 62 s.", "r²SCAN single point with band energies, 3 runs (12 atoms, 72 k-points, bands at 68 k-points): 17 s each on 4 vCPUs (AMD EPYC), summing to 51 s.", "Together these used 20 vCPU-minutes."]}}